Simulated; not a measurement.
{"formula": "YPt2B", "space_group": "P6_222", "property": "plasma frequency and Fermi velocity", "method": {"name": "r²SCAN", "program": "The DFT code and BoltzTraP2 26.3.1", "known_error": "In our tests on 28 metals, its plasma frequencies missed the measured ones by 13% in the median and were mostly too high, most of all in the magnets Fe and FeSn, at 1.7 and 2.6 times the measured."}, "notes": ["BoltzTraP2 interpolated the bands from 1368 irreducible k-points. The sums over the Fermi surface are at 300 K, without spin–orbit coupling. The plasma frequency is Drude's, unscreened. All electrons are taken to have one mean free path λ, which isn't calculated. Correlations that make electrons heavier are left out."], "values": {"plasma_frequency_eV": 1.62, "rms_fermi_velocity_1e5_m_per_s": 2.73, "resistivity_times_mean_free_path_1e-16_ohm_m2": 63.3, "lowest_plasma_frequency_eV": 1.26, "highest_plasma_frequency_eV": 2.16, "resistivity_times_mean_free_path_along_best_axis_1e-16_ohm_m2": 44.2, "resistivity_times_mean_free_path_along_worst_axis_1e-16_ohm_m2": 80.8}, "structure": {"cell": {"a": 5.322, "c": 7.963}, "sites": [["Y", "3c", 0.5, 0, 0], ["Pt", "6i", 0.1525, 0.305, 0], ["B", "3d", 0.5, 0, 0.5]], "relaxed_in": "r²SCAN", "starting_structure": "a calculated one from the Materials Project"}, "ground_state": {"method": "r²SCAN", "program": "dft", "energy_above_hull_meV_per_atom": 0, "magnetic_order": "none"}, "notes_on_the_results": {"notes": ["The plasma frequency is 1.26 eV in the ab plane and 2.16 along c, with a root mean square of 1.62.", "The resistivity times λ is 80.8 × 10⁻¹⁶ Ω m² in the ab plane and 44.2 along c, with a harmonic mean of 63.3."]}, "run_times": {"this_property": ["r²SCAN single point with band energies (12 atoms, 320 k-points, bands at 48 k-points): 21 s on 4 vCPUs (AMD EPYC).", "r²SCAN single point with band energies, 9 runs (12 atoms, 320 k-points): from 9 s (bands at 100 k-points) to 45 s (bands at 576 k-points) on 16 vCPUs (AMD EPYC), summing to 4.2 min.", "BoltzTraP2, band interpolation and Boltzmann transport, 5 runs (12 atoms, 6 bands): from 3 s (48 irreducible k-points) to 20 s (1,368 irreducible k-points) on 4 vCPUs (AMD EPYC), summing to 36 s.", "Together these used 70 vCPU-minutes."]}}